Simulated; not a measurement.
{"series": "A film of wurtzite Zn₀.₆₇Mg₀.₃₃O (0001), 8 cation planes thick, at the polar bulk's lattice, between two like electrodes", "what_changes": "both electrodes", "about": "These values are gathered from the members' own records, and the series may have further members that aren't given here. A pair of members is compared in the methods that have both. The methods disagree on it if two put it in opposite orders, each by more than any stated margin, and it's otherwise too close to tell if one is within that margin. Signs are counted likewise. A percentage is null where the mean size is within the margin. Agreement between methods doesn't show that they're right.", "quantities": [{"quantity": "the electron barrier at the top electrode, with the polarisation pointing towards it, with HSE06's band edges, in eV", "methods_and_checks": ["Each is a shorted, periodic stack at 0 K, relaxed in r²SCAN+rVV10 in VASP from one domain, with interfaces that the learned potential PET-MAD proposed. The other methods are single points on that structure. The electrodes are strained onto the film, by amounts and in cells that can differ between members. An alloy is one ordered arrangement. A stack with an electrode of pure Fe, Co or Ni has collinear spin, and any other has no spin, even if it's magnetic. A barrier is the distance from the Fermi level to the film's band edge, extrapolated to its outermost cations along the straight line of the electrostatic potential at its middle's atoms, whose slope is the field. In a polar (001) fluorite that line is fitted with a tail from each face, which falls to 31% a plane, so its field is the one that the middle would have without the faces' distortions. The values with HSE06's edges are r²SCAN+rVV10's, moved by HSE06's shift of the edge in the film's bulk, so for one bulk their changes are r²SCAN+rVV10's own. These ideal interfaces miss our marks against measured ones, which are rough, oxidised and full of defects. Our 52 barriers with HSE06's edges are a mean of 0.6 eV (28%) off, counting three that we couldn't calculate as wholly wrong, and their changes between electrodes 0.47 eV (94%), with 71% of signs right. In GaN the Fermi level always came out too near the valence band, by up to 1.2 eV. In our own tests, HSE06 in the whole stack differed from its edges alone by a mean of 0.15 eV, and by up to 0.7 (25%). An electrode twice as thick moved two stacks' barriers by up to 0.07 eV (3%), and Quantum ESPRESSO matched VASP's PBEsol barriers to a mean of 0.01 eV (under 1%). Faces of nearly the same energy can have very different barriers, and the search can miss a lower one. Between HfO₂, Hf₀.₅Zr₀.₅O₂ and ZrO₂ on one electrode, beyond the usual shift between those films, 30% of the barriers differed by over 0.25 eV (14% of their mean), and the worst by 2.5 eV, which can reverse the change on switching. So such a difference may come from the face that was found, and not from the film or electrode."]}, {"quantity": "the electron barrier at the top electrode, with the polarisation pointing towards it, in eV", "methods_and_checks": ["Each is a shorted, periodic stack at 0 K, relaxed in r²SCAN+rVV10 in VASP from one domain, with interfaces that the learned potential PET-MAD proposed. The other methods are single points on that structure. The electrodes are strained onto the film, by amounts and in cells that can differ between members. An alloy is one ordered arrangement. A stack with an electrode of pure Fe, Co or Ni has collinear spin, and any other has no spin, even if it's magnetic. A barrier is the distance from the Fermi level to the film's band edge, extrapolated to its outermost cations along the straight line of the electrostatic potential at its middle's atoms, whose slope is the field. In a polar (001) fluorite that line is fitted with a tail from each face, which falls to 31% a plane, so its field is the one that the middle would have without the faces' distortions. These ideal interfaces miss our marks against measured ones, which are rough, oxidised and full of defects. Our 52 barriers with HSE06's edges are a mean of 0.6 eV (28%) off, counting three that we couldn't calculate as wholly wrong, and their changes between electrodes 0.47 eV (94%), with 71% of signs right. In GaN the Fermi level always came out too near the valence band, by up to 1.2 eV. In our own tests, HSE06 in the whole stack differed from its edges alone by a mean of 0.15 eV, and by up to 0.7 (25%). An electrode twice as thick moved two stacks' barriers by up to 0.07 eV (3%), and Quantum ESPRESSO matched VASP's PBEsol barriers to a mean of 0.01 eV (under 1%). Faces of nearly the same energy can have very different barriers, and the search can miss a lower one. Between HfO₂, Hf₀.₅Zr₀.₅O₂ and ZrO₂ on one electrode, beyond the usual shift between those films, 30% of the barriers differed by over 0.25 eV (14% of their mean), and the worst by 2.5 eV, which can reverse the change on switching. So such a difference may come from the face that was found, and not from the film or electrode."]}, {"quantity": "the electron barrier at the top electrode, with the polarisation pointing away from it, with HSE06's band edges, in eV", "methods_and_checks": ["Each is a shorted, periodic stack at 0 K, relaxed in r²SCAN+rVV10 in VASP from one domain, with interfaces that the learned potential PET-MAD proposed. The other methods are single points on that structure. The electrodes are strained onto the film, by amounts and in cells that can differ between members. An alloy is one ordered arrangement. A stack with an electrode of pure Fe, Co or Ni has collinear spin, and any other has no spin, even if it's magnetic. A barrier is the distance from the Fermi level to the film's band edge, extrapolated to its outermost cations along the straight line of the electrostatic potential at its middle's atoms, whose slope is the field. In a polar (001) fluorite that line is fitted with a tail from each face, which falls to 31% a plane, so its field is the one that the middle would have without the faces' distortions. The values with HSE06's edges are r²SCAN+rVV10's, moved by HSE06's shift of the edge in the film's bulk, so for one bulk their changes are r²SCAN+rVV10's own. These ideal interfaces miss our marks against measured ones, which are rough, oxidised and full of defects. Our 52 barriers with HSE06's edges are a mean of 0.6 eV (28%) off, counting three that we couldn't calculate as wholly wrong, and their changes between electrodes 0.47 eV (94%), with 71% of signs right. In GaN the Fermi level always came out too near the valence band, by up to 1.2 eV. In our own tests, HSE06 in the whole stack differed from its edges alone by a mean of 0.15 eV, and by up to 0.7 (25%). An electrode twice as thick moved two stacks' barriers by up to 0.07 eV (3%), and Quantum ESPRESSO matched VASP's PBEsol barriers to a mean of 0.01 eV (under 1%). Faces of nearly the same energy can have very different barriers, and the search can miss a lower one. Between HfO₂, Hf₀.₅Zr₀.₅O₂ and ZrO₂ on one electrode, beyond the usual shift between those films, 30% of the barriers differed by over 0.25 eV (14% of their mean), and the worst by 2.5 eV, which can reverse the change on switching. So such a difference may come from the face that was found, and not from the film or electrode."]}, {"quantity": "the electron barrier at the top electrode, with the polarisation pointing away from it, in eV", "methods_and_checks": ["Each is a shorted, periodic stack at 0 K, relaxed in r²SCAN+rVV10 in VASP from one domain, with interfaces that the learned potential PET-MAD proposed. The other methods are single points on that structure. The electrodes are strained onto the film, by amounts and in cells that can differ between members. An alloy is one ordered arrangement. A stack with an electrode of pure Fe, Co or Ni has collinear spin, and any other has no spin, even if it's magnetic. A barrier is the distance from the Fermi level to the film's band edge, extrapolated to its outermost cations along the straight line of the electrostatic potential at its middle's atoms, whose slope is the field. In a polar (001) fluorite that line is fitted with a tail from each face, which falls to 31% a plane, so its field is the one that the middle would have without the faces' distortions. These ideal interfaces miss our marks against measured ones, which are rough, oxidised and full of defects. Our 52 barriers with HSE06's edges are a mean of 0.6 eV (28%) off, counting three that we couldn't calculate as wholly wrong, and their changes between electrodes 0.47 eV (94%), with 71% of signs right. In GaN the Fermi level always came out too near the valence band, by up to 1.2 eV. In our own tests, HSE06 in the whole stack differed from its edges alone by a mean of 0.15 eV, and by up to 0.7 (25%). An electrode twice as thick moved two stacks' barriers by up to 0.07 eV (3%), and Quantum ESPRESSO matched VASP's PBEsol barriers to a mean of 0.01 eV (under 1%). Faces of nearly the same energy can have very different barriers, and the search can miss a lower one. Between HfO₂, Hf₀.₅Zr₀.₅O₂ and ZrO₂ on one electrode, beyond the usual shift between those films, 30% of the barriers differed by over 0.25 eV (14% of their mean), and the worst by 2.5 eV, which can reverse the change on switching. So such a difference may come from the face that was found, and not from the film or electrode."]}, {"quantity": "the upward polarisation in the film's middle, as a share of the bulk's at the same strain, after relaxing from the upward state", "methods_and_checks": ["Each is a shorted, periodic stack at 0 K, relaxed in r²SCAN+rVV10 in VASP from one domain, with interfaces that the learned potential PET-MAD proposed. The other methods are single points on that structure. The electrodes are strained onto the film, by amounts and in cells that can differ between members. An alloy is one ordered arrangement. A stack with an electrode of pure Fe, Co or Ni has collinear spin, and any other has no spin, even if it's magnetic. The barriers' changes on switching also miss our mark. Eight are a mean of 0.7 eV (130%) from measured ones, which is worse than guessing no change. SrRuO₃'s screening length on BaTiO₃ is 2.1 and 3.4 times two measured ones. An electrode twice as thick moved two stacks' changes by 0.05 eV (14 and 10%). Faces of nearly the same energy can have very different barriers, and the search can miss a lower one. Between HfO₂, Hf₀.₅Zr₀.₅O₂ and ZrO₂ on one electrode, beyond the usual shift between those films, 30% of the barriers differed by over 0.25 eV (14% of their mean), and the worst by 2.5 eV, which can reverse the change on switching. So such a difference may come from the face that was found, and not from the film or electrode."], "members": [{"member": "Al(111)", "note": "Its cell has 27 Å², with an electrode strained by up to 0%. It has doubts on a distorted electrode, the k-mesh and carriers that may spill into the film in r²SCAN+rVV10. ", "r²SCAN+rVV10": 1.0}, {"member": "Al-ended CoAl(001)", "note": "Its cell has 82 Å², with an electrode strained by up to 3%. The film is reconstructed at the face that the polarisation points towards, which can move a barrier by several tenths of an eV. It has doubts on the k-mesh. ", "r²SCAN+rVV10": 0.99}, {"member": "Al-ended IrAl(001)", "note": "Its cell has 82 Å², with an electrode strained by up to 6%. The film is reconstructed at the face that the polarisation points towards, which can move a barrier by several tenths of an eV. It has doubts on carriers that may spill into the film in r²SCAN+rVV10. ", "r²SCAN+rVV10": 1.02}, {"member": "Al-ended NiAl(001)", "note": "Its cell has 82 Å², with an electrode strained by up to 2%. The film is reconstructed at the face that the polarisation points towards, which can move a barrier by several tenths of an eV. It has doubts on the k-mesh. ", "r²SCAN+rVV10": 1.01}, {"member": "Al-ended RhAl(001)", "note": "Its cell has 82 Å², with an electrode strained by up to 6%. The film is reconstructed at the face that the polarisation points towards, which can move a barrier by several tenths of an eV. It has doubts on carriers that may spill into the film in r²SCAN+rVV10. ", "r²SCAN+rVV10": 1.02}, {"member": "Al-ended RuAl(001)", "note": "Its cell has 82 Å², with an electrode strained by up to 6%. The film is reconstructed at the face that the polarisation points towards, which can move a barrier by several tenths of an eV. It has doubts on the k-mesh. ", "r²SCAN+rVV10": 0.99}, {"member": "Au(111)", "note": "Its cell has 27 Å², with an electrode strained by up to 4%. It has doubts on a distorted electrode and a band edge that may pin a lower method.", "r²SCAN+rVV10": 0.97}, {"member": "B-ended TiB₂(0001)", "note": "Its cell has 27 Å², with an electrode strained by up to 7%. It has doubts on a distorted electrode. ", "r²SCAN+rVV10": 1.07}, {"member": "B-ended ZrB₂(0001)", "note": "Its cell has 27 Å², with an electrode strained by up to 2%. ", "r²SCAN+rVV10": 1.07}, {"member": "C-ended TaC(111)", "note": "Its cell has 27 Å², with an electrode strained by up to 3%. It has doubts on the k-mesh and carriers that may spill into the film in r²SCAN+rVV10.", "r²SCAN+rVV10": 1.06}, {"member": "C-ended TiC(111)", "note": "Its cell has 27 Å², with an electrode strained by up to 6%. The film is reconstructed at both faces, which can move a barrier by several tenths of an eV. It has doubts on a distorted electrode, the k-mesh and a band edge that may pin a lower method. ", "r²SCAN+rVV10": 0.95}, {"member": "Co-ended CoAl(001)", "note": "Its cell has 82 Å², with an electrode strained by up to 3%. The film is reconstructed at the face that the polarisation points towards, which can move a barrier by several tenths of an eV. It has doubts on spin. ", "r²SCAN+rVV10": 0.98}, {"member": "Cu(111)", "note": "Its cell has 82 Å², with an electrode strained by up to 4%. It has doubts on the k-mesh and carriers that may spill into the film in r²SCAN+rVV10.", "r²SCAN+rVV10": 1.01}, {"member": "Hf(0001)", "note": "Its cell has 27 Å², with an electrode strained by up to 2%. The film is reconstructed at the face that the polarisation points towards, which can move a barrier by several tenths of an eV. It has doubts on the k-mesh and carriers that may spill into the film in r²SCAN+rVV10. ", "r²SCAN+rVV10": 1.0}, {"member": "Hf-ended HfN(111)", "note": "Its cell has 27 Å², with an electrode strained by up to 1%. It has doubts on the k-mesh. ", "r²SCAN+rVV10": 0.96}, {"member": "Ir(111)", "note": "Its cell has 27 Å², with an electrode strained by up to 3%. It has doubts on carriers that may spill into the film in r²SCAN+rVV10.", "r²SCAN+rVV10": 1.03}, {"member": "Ir-ended IrAl(001)", "note": "Its cell has 82 Å², with an electrode strained by up to 6%. It has doubts on carriers that may spill into the film in r²SCAN+rVV10.", "r²SCAN+rVV10": 1.02}, {"member": "Mo(110)", "note": "Its cell has 82 Å², with an electrode strained by up to 5%. The film is reconstructed at the face that the polarisation points towards, which can move a barrier by several tenths of an eV. ", "r²SCAN+rVV10": 1.02}, {"member": "Mo-ended MoN(0001)", "note": "Its cell has 27 Å², with an electrode strained by up to 2%. The film is reconstructed at the face that the polarisation points towards, which can move a barrier by several tenths of an eV. ", "r²SCAN+rVV10": 0.99}, {"member": "N-ended HfN(111)", "note": "Its cell has 27 Å², with an electrode strained by up to 1%. It has doubts on a distorted electrode and carriers that may spill into the film in r²SCAN+rVV10.", "r²SCAN+rVV10": 0.97}, {"member": "N-ended MoN(0001)", "note": "Its cell has 27 Å², with an electrode strained by up to 2%. It has doubts on a distorted electrode. ", "r²SCAN+rVV10": 0.97}, {"member": "N-ended NbN(111)", "note": "Its cell has 27 Å², with an electrode strained by up to 4%. It has doubts on a distorted electrode and carriers that may spill into the film in r²SCAN+rVV10.", "r²SCAN+rVV10": 1.0}, {"member": "N-ended TaN(111)", "note": "Its cell has 27 Å², with an electrode strained by up to 4%. It has doubts on a distorted electrode and the k-mesh. ", "r²SCAN+rVV10": 1.01}, {"member": "N-ended TiN(111)", "note": "Its cell has 27 Å², with an electrode strained by up to 6%. It has doubts on a distorted electrode and carriers that may spill into the film in r²SCAN+rVV10.", "r²SCAN+rVV10": 1.02}, {"member": "N-ended VN(111)", "note": "Its cell has 27 Å², with an electrode strained by up to 3%. It has doubts on a distorted electrode, spin and a band edge that may pin a lower method.", "r²SCAN+rVV10": 1.01}, {"member": "N-ended WN(0001)", "note": "Its cell has 27 Å², with an electrode strained by up to 1%. It has doubts on a distorted electrode and the k-mesh. ", "r²SCAN+rVV10": 0.97}, {"member": "N-ended ZrN(111)", "note": "Its cell has 27 Å², with an electrode strained by up to 0%. It has doubts on a distorted electrode and carriers that may spill into the film in r²SCAN+rVV10.", "r²SCAN+rVV10": 0.98}, {"member": "Nb-ended NbN(111)", "note": "Its cell has 27 Å², with an electrode strained by up to 4%. The film is reconstructed at the face that the polarisation points towards, which can move a barrier by several tenths of an eV. It has doubts on carriers that may spill into the film in r²SCAN+rVV10. ", "r²SCAN+rVV10": 0.96}, {"member": "Ni-ended NiAl(001)", "note": "Its cell has 82 Å², with an electrode strained by up to 2%. It has doubts on carriers that may spill into the film in r²SCAN+rVV10.", "r²SCAN+rVV10": 1.01}, {"member": "Pd(111)", "note": "Its cell has 27 Å², with an electrode strained by up to 2%. It has doubts on spin.", "r²SCAN+rVV10": 1.0}, {"member": "Pt(111)", "note": "Its cell has 27 Å², with an electrode strained by up to 1%. It has doubts on a band edge that may pin a lower method.", "r²SCAN+rVV10": 1.02}, {"member": "Re(0001)", "note": "Its cell has 27 Å², with an electrode strained by up to 2%. It has doubts on carriers that may spill into the film in r²SCAN+rVV10. ", "r²SCAN+rVV10": 1.02}, {"member": "Rh(111)", "note": "Its cell has 82 Å², with an electrode strained by up to 0%. It has doubts on carriers that may spill into the film in r²SCAN+rVV10.", "r²SCAN+rVV10": 1.02}, {"member": "Rh-ended RhAl(001)", "note": "Its cell has 82 Å², with an electrode strained by up to 6%. It has doubts on a band edge that may pin a lower method.", "r²SCAN+rVV10": 1.01}, {"member": "Ru(0001)", "note": "Its cell has 82 Å², with an electrode strained by up to 0%. It has doubts on carriers that may spill into the film in r²SCAN+rVV10.", "r²SCAN+rVV10": 1.03}, {"member": "Ru-ended RuAl(001)", "note": "Its cell has 82 Å², with an electrode strained by up to 6%. It has doubts on spin and carriers that may spill into the film in r²SCAN+rVV10.", "r²SCAN+rVV10": 1.01}, {"member": "Si-ended CoSi₂(111)", "note": "Its cell has 82 Å², with an electrode strained by up to 2%. It has doubts on a distorted electrode, the k-mesh and carriers that may spill into the film in r²SCAN+rVV10. ", "r²SCAN+rVV10": 1.01}, {"member": "Si-ended NiSi₂(111)", "note": "Its cell has 82 Å², with an electrode strained by up to 3%. The film is reconstructed at the face that the polarisation points towards, which can move a barrier by several tenths of an eV. It has doubts on the k-mesh. ", "r²SCAN+rVV10": 1.0}, {"member": "Ta(110)", "note": "Its cell has 82 Å², with an electrode strained by up to 4%. The film is reconstructed at the face that the polarisation points towards, which can move a barrier by several tenths of an eV. ", "r²SCAN+rVV10": 1.0}, {"member": "Ta-ended TaC(111)", "note": "Its cell has 27 Å², with an electrode strained by up to 3%. It has doubts on carriers that may spill into the film in r²SCAN+rVV10. ", "r²SCAN+rVV10": 0.99}, {"member": "Ta-ended TaN(111)", "note": "Its cell has 27 Å², with an electrode strained by up to 4%. It has doubts on carriers that may spill into the film in r²SCAN+rVV10. ", "r²SCAN+rVV10": 0.98}, {"member": "Ti(0001)", "note": "Its cell has 27 Å², with an electrode strained by up to 4%. It has doubts on a distorted electrode, the k-mesh and carriers that may spill into the film in r²SCAN+rVV10. ", "r²SCAN+rVV10": 1.01}, {"member": "Ti-ended TiB₂(0001)", "note": "Its cell has 27 Å², with an electrode strained by up to 7%. The film is reconstructed at the face that the polarisation points towards, which can move a barrier by several tenths of an eV. It has doubts on the k-mesh. ", "r²SCAN+rVV10": 1.05}, {"member": "Ti-ended TiC(111)", "note": "Its cell has 27 Å², with an electrode strained by up to 6%. ", "r²SCAN+rVV10": 1.04}, {"member": "Ti-ended TiN(111)", "note": "Its cell has 27 Å², with an electrode strained by up to 6%. The film is reconstructed at the face that the polarisation points towards, which can move a barrier by several tenths of an eV. It has doubts on the k-mesh. ", "r²SCAN+rVV10": 1.05}, {"member": "V-ended VN(111)", "note": "Its cell has 27 Å², with an electrode strained by up to 3%. The film is reconstructed at the face that the polarisation points towards, which can move a barrier by several tenths of an eV. It has doubts on a distorted electrode and the k-mesh. ", "r²SCAN+rVV10": 1.05}, {"member": "W(110)", "note": "Its cell has 82 Å², with an electrode strained by up to 6%. The film is reconstructed at the face that the polarisation points towards, which can move a barrier by several tenths of an eV. It has doubts on the k-mesh. ", "r²SCAN+rVV10": 1.02}, {"member": "W-ended WN(0001)", "note": "Its cell has 27 Å², with an electrode strained by up to 1%. The film is reconstructed at the face that the polarisation points towards, which can move a barrier by several tenths of an eV. ", "r²SCAN+rVV10": 1.0}, {"member": "Zr(0001)", "note": "Its cell has 27 Å², with an electrode strained by up to 0%. The film is reconstructed at the face that the polarisation points towards, which can move a barrier by several tenths of an eV. It has doubts on the k-mesh. ", "r²SCAN+rVV10": 1.03}, {"member": "Zr-ended ZrB₂(0001)", "note": "Its cell has 27 Å², with an electrode strained by up to 2%. It has doubts on the k-mesh. ", "r²SCAN+rVV10": 1.02}, {"member": "Zr-ended ZrN(111)", "note": "Its cell has 27 Å², with an electrode strained by up to 0%. It has doubts on the k-mesh. ", "r²SCAN+rVV10": 0.96}]}, {"quantity": "the top electrode's electron barrier with the polarisation pointing away from it, less that with it pointing towards it, in eV", "methods_and_checks": ["Each is a shorted, periodic stack at 0 K, relaxed in r²SCAN+rVV10 in VASP from one domain, with interfaces that the learned potential PET-MAD proposed. The other methods are single points on that structure. The electrodes are strained onto the film, by amounts and in cells that can differ between members. An alloy is one ordered arrangement. A stack with an electrode of pure Fe, Co or Ni has collinear spin, and any other has no spin, even if it's magnetic. A barrier is the distance from the Fermi level to the film's band edge, extrapolated to its outermost cations along the straight line of the electrostatic potential at its middle's atoms, whose slope is the field. In a polar (001) fluorite that line is fitted with a tail from each face, which falls to 31% a plane, so its field is the one that the middle would have without the faces' distortions. A cubic electrode on a perovskite starts from one registry in both polarities, and otherwise each polarity has its own lowest interfaces. A change in their bonding can outweigh the imperfect screening, and reverse the sign. The barriers' changes on switching also miss our mark. Eight are a mean of 0.7 eV (130%) from measured ones, which is worse than guessing no change. SrRuO₃'s screening length on BaTiO₃ is 2.1 and 3.4 times two measured ones. An electrode twice as thick moved two stacks' changes by 0.05 eV (14 and 10%). Faces of nearly the same energy can have very different barriers, and the search can miss a lower one. Between HfO₂, Hf₀.₅Zr₀.₅O₂ and ZrO₂ on one electrode, beyond the usual shift between those films, 30% of the barriers differed by over 0.25 eV (14% of their mean), and the worst by 2.5 eV, which can reverse the change on switching. So such a difference may come from the face that was found, and not from the film or electrode."]}, {"quantity": "the top electrode's effective screening length, in Å", "methods_and_checks": ["Each is a shorted, periodic stack at 0 K, relaxed in r²SCAN+rVV10 in VASP from one domain, with interfaces that the learned potential PET-MAD proposed. The other methods are single points on that structure. The electrodes are strained onto the film, by amounts and in cells that can differ between members. An alloy is one ordered arrangement. A stack with an electrode of pure Fe, Co or Ni has collinear spin, and any other has no spin, even if it's magnetic. A barrier is the distance from the Fermi level to the film's band edge, extrapolated to its outermost cations along the straight line of the electrostatic potential at its middle's atoms, whose slope is the field. In a polar (001) fluorite that line is fitted with a tail from each face, which falls to 31% a plane, so its field is the one that the middle would have without the faces' distortions. The effective screening length is ε₀ times the barrier's change on switching, over the displacement field's. A cubic electrode on a perovskite starts from one registry in both polarities, and otherwise each polarity has its own lowest interfaces. A change in their bonding can outweigh the imperfect screening, and reverse the sign. The barriers' changes on switching also miss our mark. Eight are a mean of 0.7 eV (130%) from measured ones, which is worse than guessing no change. SrRuO₃'s screening length on BaTiO₃ is 2.1 and 3.4 times two measured ones. An electrode twice as thick moved two stacks' changes by 0.05 eV (14 and 10%). Faces of nearly the same energy can have very different barriers, and the search can miss a lower one. Between HfO₂, Hf₀.₅Zr₀.₅O₂ and ZrO₂ on one electrode, beyond the usual shift between those films, 30% of the barriers differed by over 0.25 eV (14% of their mean), and the worst by 2.5 eV, which can reverse the change on switching. So such a difference may come from the face that was found, and not from the film or electrode."]}, {"quantity": "the field along the polarisation, in MV/cm", "methods_and_checks": ["Each is a shorted, periodic stack at 0 K, relaxed in r²SCAN+rVV10 in VASP from one domain, with interfaces that the learned potential PET-MAD proposed. The other methods are single points on that structure. The electrodes are strained onto the film, by amounts and in cells that can differ between members. An alloy is one ordered arrangement. A stack with an electrode of pure Fe, Co or Ni has collinear spin, and any other has no spin, even if it's magnetic. A barrier is the distance from the Fermi level to the film's band edge, extrapolated to its outermost cations along the straight line of the electrostatic potential at its middle's atoms, whose slope is the field. In a polar (001) fluorite that line is fitted with a tail from each face, which falls to 31% a plane, so its field is the one that the middle would have without the faces' distortions. A cubic electrode on a perovskite starts from one registry in both polarities, and otherwise each polarity has its own lowest interfaces. A change in their bonding can outweigh the imperfect screening, and reverse the sign. The barriers' changes on switching also miss our mark. Eight are a mean of 0.7 eV (130%) from measured ones, which is worse than guessing no change. SrRuO₃'s screening length on BaTiO₃ is 2.1 and 3.4 times two measured ones. An electrode twice as thick moved two stacks' changes by 0.05 eV (14 and 10%). Faces of nearly the same energy can have very different barriers, and the search can miss a lower one. Between HfO₂, Hf₀.₅Zr₀.₅O₂ and ZrO₂ on one electrode, beyond the usual shift between those films, 30% of the barriers differed by over 0.25 eV (14% of their mean), and the worst by 2.5 eV, which can reverse the change on switching. So such a difference may come from the face that was found, and not from the film or electrode."]}]}